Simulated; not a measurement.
{"formula": "Zr6RuSi2", "space_group": "P-62m", "property": "optical response and colour of a metal", "method": {"name": "r²SCAN", "program": "dft", "known_error": "In our tests on 21 metals, its reflectance near 633 nm missed the measured one by 4 percentage points in the median, but by 19 to 28 in copper, TiN and AuAl₂, and in an earlier test by 38 in VN."}, "notes": ["The spectrum is that of independent particles, without local fields or spin–orbit coupling. The free electrons' damping isn't calculated, but taken as 0.1 eV. The transitions between bands are smeared by 0.1 eV, and their lifetimes, which would smooth peaks and dips, are left out.", "A reflectance is a flat surface's at normal incidence, and the colour is that of its mirror reflection in daylight. They and ε are means over polarisations. The film is free-standing and has that mean ε, and the sunlight is AM1.5G. The sphere is far smaller than the wavelength, and a value for a range is a mean over photon energy.", "The lowest plasmon is taken as the first energy at which ε₁ rises through zero with an ε₂ under 2, or under 5 if that zero is sharp. The strongest peak of energy loss can lie far higher. Over 8 eV ε₁ often grazes zero, so the plasmon can be many eV wide, and another zero could have counted. Its energy hasn't been tested against measurement."], "structure": {"cell": {"a": 7.581, "c": 3.563}, "sites": [["Zr", "3f", 0.4136, 0, 0], ["Zr", "3g", 0.742, 0, 0.5], ["Ru", "1a", 0, 0, 0], ["Si", "2d", "1/3", "2/3", 0.5]], "relaxed_in": "r²SCAN", "starting_structure": "a calculated one from the Alexandria database"}, "values": {"unscreened_plasma_energy_of_free_electrons_eV": 3.17, "least_unscreened_plasma_energy_over_polarisations_eV": 2.59, "polarisation_of_plasmon_and_onset": "along c", "lowest_plasmon_eV": 17.3, "interband_onset_eV": null, "reflectance_percent": {"450 nm": 51, "550 nm": 52, "633 nm": 54, "650 nm": 56}, "permittivity_at_633_nm": {"ε1": -1.3, "ε2": 18}, "interband_ε2": {"0.5 eV": 93, "0.75 eV": 60, "1 eV": 41, "1.25 eV": 29, "1.5 eV": 26, "2 eV": 18, "3 eV": 16, "5 eV": 11}, "plasmonic_quality_−ε1/ε2_at_633_nm": 0.07, "colour_CIELAB": {"L*": 77, "a*": -1, "b*": 1, "C*": 1}, "sunlight_absorbed_by_an_opaque_piece_percent": 40, "daylight_through_a_10_nm_film_percent": 23, "width_of_hyperbolic_range_eV": 0.0, "absorption_of_a_small_sphere_in_water_um2_per_um3": {"400 to 700 nm": 14, "700 to 1350 nm": 4.9}, "mean_interband_ε2_from_800_to_2500_nm": 46}, "ground_state": {"method": "r²SCAN", "program": "dft", "energy_above_hull_meV_per_atom": 114, "magnetic_order": "none"}, "notes_on_the_results": {"notes": ["The free electrons' plasma energy is 3.17 eV (2.6 across c and 4.1 along c). The plasmon is given for light polarised along c, where the crystal conducts best. That polarisation's ε₁ first rises through zero at 2.07 eV, but with an ε₂ of 20 that is too damped to count as a plasmon. The lowest zero that is sharp, or has little loss, is the plasmon at 17.30 eV.", "For light polarised along c, the ε₂ of the transitions between bands is already over 1 at 0.3 eV, the lowest energy that is looked at, so no onset is given. A clear window, in which it stays under 1 just above the plasmon, is looked for only where the plasmon lies under 5 eV.", "At 633 nm, depending on the polarisation, it reflects 53% across c and 55% along c, a contrast of 2 points.", "The absorption of a small sphere of it in water has no strong, clear peak between 0.5 and 5 eV, but rises to 50 μm² per μm³ by 5 eV. The sphere's plasmon needs ε₁ near −3.5 and a small ε₂.", "From 2.12 eV to 3.04 eV, ε₁ is negative for one polarisation and positive for another, and that is the widest of several such stretches. But to count as hyperbolic it has to be larger in size than ε₂ in both, and no such range is 0.05 eV wide. Within that stretch it comes nearest at 2.32 eV, where ε is 3.4 + 19i across c and −4.3 + 20i along c."]}, "run_times": {"this_property": ["r²SCAN single point with independent-particle optics (9 atoms, 432 k-points, 138 bands, k·p interpolation between the k-points): 2.1 min on 4 vCPUs (Intel Xeon)."]}}